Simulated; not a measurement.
{"formula": "C5H6Br2N2", "space_group": "Cmce", "property": "relaxed structure and formation energy", "method": {"name": "r²SCAN+rVV10", "program": "dft", "known_error": "On molecular and organic crystals with hydrogen in our tests, none with a Hubbard U, it put 14 formation energies 0.1 eV per atom below their measured enthalpies, and made volumes 5% too small, on average. Its competing phases and elements may have used any of our builds. Put on one zero, their energies agreed within 0.13 meV per atom in nine of ten, but about one magnetic run in fifty ended in another state."}, "notes": ["The hull is built from a list of measured and predicted phases of these elements, in the same method. Most of those were relaxed by a learned potential and then loosely by DFT, which in a few left the potential's cell as it was.", "The formation energy leaves out zero-point energy, which matters with so much hydrogen, and in our tests those of compounds rich in N–H bonds lay 0.06 to 0.19 eV per atom below their measured enthalpies.", "The cohesive energy is relative to free atoms, and not to free molecules.", "An organic compound can lie far above the hull and still keep, since its bonds change only over high barriers.", "The groups are judged by their atoms' distances, and leave out bonds to metals.", "A label such as C1 counts that element's sites, in the structure's order.", "The formation energy is relative to graphite, H₂ molecules, N₂ molecules and solid Br₂.", "Our list of phases has no other structure of this formula, so none was compared.", "In a crystal of molecules, the gap in r²SCAN+rVV10 was typically 35 to 45% narrower than by G₀W₀ in our tests."], "structure": {"cell": {"a": 6.678, "b": 11.528, "c": 19.419}, "sites": [["C", "8f", 0, 0.1108, 0.0759], ["C", "8f", 0, 0.151, 0.1445], ["C", "8f", 0, 0.1555, 0.6031], ["C", "8f", 0, 0.1896, 0.0231], ["C", "8f", 0, 0.1904, 0.536], ["H", "8f", 0, -0.0052, 0.1936], ["H", "8f", 0, 0.0181, 0.0676], ["H", "8f", 0, 0.1185, 0.247], ["H", "8f", 0, 0.1281, 0.4945], ["H", "8f", 0, 0.1618, 0.9697], ["H", "8f", 0, 0.2045, 0.7055], ["N", "8f", 0, 0.0826, 0.1993], ["N", "8f", 0, 0.2326, 0.655], ["Br", "8f", 0, -0.0016, 0.6283], ["Br", "8f", 0, 0.2109, 0.8266]], "relaxed_in": "r²SCAN+rVV10", "before_relaxation": {"source": "a measured one from the Crystallography Open Database", "space_group": "Cmce", "cell": {"a": 6.923, "b": 11.616, "c": 19.413}, "sites": [["C", "8f", 0, 0.1105, 0.0794], ["C", "8f", 0, 0.1523, 0.1474], ["C", "8f", 0, 0.1589, 0.6027], ["C", "8f", 0, 0.1852, 0.0264], ["C", "8f", 0, 0.1956, 0.5377], ["H", "8f", 0, 0.0081, 0.1942], ["H", "8f", 0, 0.0317, 0.0711], ["H", "8f", 0, 0.0963, 0.2478], ["H", "8f", 0, 0.1439, 0.5011], ["H", "8f", 0, 0.1572, 0.9815], ["H", "8f", 0, 0.2063, 0.6966], ["N", "8f", 0, 0.0845, 0.202], ["N", "8f", 0, 0.2335, 0.6554], ["Br", "8f", 0, 0.0023, 0.6261], ["Br", "8f", 0, 0.2066, 0.8278]]}}, "values": {"formation_energy_eV_per_atom": -0.146, "energy_above_hull_meV_per_atom": 218, "cohesive_energy_eV_per_atom": 4.49, "band_gap_eV": 3.04, "gap_is_direct": false, "least_direct_gap_eV": 3.07, "density_g_per_cm3": 2.26, "volume_Å3_per_atom": 12.46, "magnetic_order": "none", "covalent_groups_of_non_metals_per_formula_unit": {"C5H6BrN2": 1}, "dimensions_of_bonding": 0, "is_polar": false, "nearest_neighbours_Å": {"H–N": 1.01, "C–H": 1.08, "C–N": 1.32, "C–Br": 1.88, "H–Br": 2.35}, "neighbours": {"C1, C4 and C5": "1 H at 1.08 to 1.09 Å and 2 C at 1.36 to 1.41 Å (C–C–C 117 to 121°)", "C2": "2 N at 1.32 and 1.36 Å and 1 C at 1.41 Å", "C3": "1 N at 1.34 Å, 1 C at 1.36 Å (N–C–C 121°) and 1 Br at 1.88 Å", "H1 and H6": "1 N at 1.02 to 1.03 Å, facing 1 Br at 2.35 to 2.40 Å (N–H···Br 160 to 177°)", "H2, H4 and H5": "1 C at 1.08 to 1.09 Å", "H3": "1 N at 1.01 Å, facing 1 Br at 2.50 Å (N–H···Br 152°)", "N1": "2 H at 1.01 and 1.02 Å (120° apart) and 1 C at 1.32 Å", "N2": "1 H at 1.03 Å and 2 C at 1.34 and 1.36 Å (C–N–C 123°)", "Br1": "1 C at 1.88 Å", "Br2": "2 H at 2.35 and 2.40 Å (79° apart)"}, "lowest_mixture_of_other_formulas": [{"formula": "NH4Br", "space_group": "P-43m", "share_of_atoms": 0.5, "formation_energy_eV_per_atom": -0.6, "structure_is_from": "the Materials Project"}, {"formula": "C", "share_of_atoms": 0.333}, {"formula": "NH4Br3", "space_group": "Pnma", "share_of_atoms": 0.133, "formation_energy_eV_per_atom": -0.467, "structure_is_by_analogy": true}, {"formula": "N2", "space_group": "P4_2/mnm", "share_of_atoms": 0.033, "formation_energy_eV_per_atom": -0.047, "structure_is_from": "the Materials Project"}], "energy_above_that_mixture_meV_per_atom": 218}, "measured": ["Measured at an unlisted temperature: a = 6.923 Å, b = 11.616 Å and c = 19.413 Å (Holmes et al., Acta Crystallographica E, 2003; COD 2202157). The relaxed volume is 4.2% smaller. In the measured cell, the relaxed fractional coordinates put every atom but H within 0.09 Å of its measured place, and every H within 0.26 Å. A measured place of H is often rough, above all where it was found with X-rays, which hardly see H and put it too near the atom that it is bonded to. One C atom's nearest C in the measured crystal lies at 1.33 Å, and in the relaxed one those two lie 1.36 Å apart. Either the calculation or the measurement may be at fault, since published coordinates are often much less sure than the cell.", "Measured: volume 13.01 Å³/atom (293 K, diffraction)."], "notes_on_the_results": {"notes": ["DFT reaches this structure both by itself and after a learned potential has taken the relaxation's first steps. No distortion of lower symmetry was looked for, except any that an order of spins or orbitals brings, so the crystal may be unstable against one.", "The strongest bonds, judged by their lengths, form separate C₅H₆N₂Br groups and single Br atoms, and the shortest contact between those is H–H at 2.20 Å. That joins two of one kind of part, and not parts of different kinds. Between atoms other than H it is N–Br at 3.34 Å.", "The relaxed crystal is itself among the listed phases, and the Materials Project or the COD lists a sample in its space group.", "No moments survive from a start with parallel spins.", "The band gap is indirect, from a point near k = (0, 0.44, 0) to Γ. At their nearest, the two edges' k-points lie 0.24 Å⁻¹ apart. The least direct gap lies at Γ. Here k is in the reciprocal axes of the conventional cell."]}, "run_times": {"relaxation_and_ground_state": ["The learned potential PET-MAD, first guess at the structure, which DFT may not use (60 atoms): 19 s on 4 vCPUs (Intel Xeon).", "r²SCAN+rVV10 single point, 2 runs (60 atoms, 12 k-points, spin-polarised): 16 to 17 s each on 16 vCPUs (Intel Xeon).", "r²SCAN+rVV10 relaxation, 5 runs (60 atoms): from 11 s (9 k-points, 7 steps) to 25 s (12 k-points, 10 steps) on 16 vCPUs (Intel Xeon), summing to 86 s.", "r²SCAN+rVV10 single point with band energies, 2 runs (60 atoms, 12 k-points): 9 s (bands at 11 k-points) and 19 s (bands at 35 k-points) on 16 vCPUs (Intel Xeon).", "Together these used 40 vCPU-minutes."]}}